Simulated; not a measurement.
{"formula": "CdPu4O12", "space_group": "C2/m", "property": "band gap", "method": {"name": "HSE06, without phonons or spin–orbit coupling", "program": "dft", "known_error": "In our tests HSE06 left no gap in two magnets that are measured to have one of about 1 eV or more."}, "notes": ["The calculation keeps the crystal's symmetry, so it could miss a gap that needs orbitals or charges to order, or atoms to pair.", "The remaining notes are on the crystal's structure and ground state.", "A partly filled 5f shell has several states in r²SCAN, and a calculation can end in one that is up to 0.1 eV per atom above the lowest, with another gap and another ranking of the magnetic orders. An order of the 5f electrons can distort a crystal far more here than it really does: in our tests it strained a cubic one by 3.5%.", "r²SCAN can give a metal moments that are too large, or that the real one lacks, and can choose the wrong order."], "caution": "Some of these results are doubtful; see the notes after them.", "values": {"band_gap_eV": 0.0}, "structure": {"cell": {"a": 11.541, "b": 8.197, "c": 8.263, "beta": 134.22}, "sites": [["Cd", "2a", 0, 0, 0], ["Pu", "4e", 0.25, 0.25, 0], ["Pu", "4f", 0.25, 0.25, 0.5], ["O", "4i", 0.1889, 0, 0.3776], ["O", "4i", 0.1967, 0, 0.0109], ["O", "8j", 0.0313, 0.2943, 0.8149], ["O", "8j", 0.214, 0.2094, 0.6808]], "relaxed_in": "r²SCAN", "starting_structure": "a calculated one from the Alexandria database"}, "ground_state": {"method": "r²SCAN", "program": "dft", "energy_above_hull_meV_per_atom": 101, "band_gap_eV": 0.0, "band_gap_with_spin_orbit_eV": 0.0, "magnetic_order": "ferrimagnetic", "kind_of_order_is_decided_in_this_method": false}, "notes_on_the_results": {"notes": ["Neither spin has a gap at the Fermi level in HSE06.", "HSE06's state is the lower of two that were found with the d or f orbitals filled differently, by 4 meV per atom.", "The remaining notes are on the crystal's structure and ground state.", "The crystal's relaxation began in space group Immm with 17 atoms in the primitive cell, and didn't keep that symmetry.", "The ground state's moments on plutonium are the spins alone, without the orbital moments that spin–orbit coupling brings. The real moments on plutonium, and their order, may be quite different, or they may vanish.", "The magnetic order is undecided, since the runs disagree on how the lowest states rank.", "Against the structure on which the magnetic orders were first compared, the lowest one's relaxation strains the crystal by up to 2.1% and shifts atoms by up to 0.28 Å.", "The ground state's Fermi level lies about 0.5 eV below a gap of about 0.3 eV, with 2 holes between them for every 17 atoms. r²SCAN puts the filled 5f levels of plutonium too high and the empty ones too low, which can close a gap, and then makes its magnetic order unreliable. Such salts are usually insulators, so the real crystal may well have a gap.", "Spin–orbit coupling takes the ground state's density of states at the Fermi level from 0.21 to 0.28 per eV per atom.", "Its orders lie further apart than couplings of spins could put them, mostly by their fillings of the 5f orbitals, so the order is in doubt."]}, "run_times": {"this_property": ["HSE06 single point with band energies, 4 runs (17 atoms, 60 k-points, bands at 7 k-points, spin-polarised): 14 to 22 min each on 16 vCPUs (Intel Xeon), summing to 65 min.", "PBEsol+U single point, 3 runs (17 atoms, 2×2×2 k-mesh, spin-polarised): 28 to 45 s each on 4 vCPUs (Intel Xeon), summing to 1.9 min.", "PBEsol+U search for the lowest filling of the orbitals (17 atoms, 2×2×2 k-mesh, spin-polarised, light settings): 5.0 min on 4 vCPUs (Intel Xeon).", "Together these used 18 vCPU-hours."]}}